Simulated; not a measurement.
{"formula": "TlHgInCl2", "space_group": "P2_1/m", "property": "relaxed structure and formation energy", "method": {"name": "r²SCAN+rVV10", "program": "our DFT code"}, "notes": ["The values with spin–orbit coupling rest on a further run, with no atom moved. All the others leave it out. In our tests on six compounds, our DFT code and VASP differed by 0.01 eV per atom on average in the coupling's effect on the formation energy.", "The hull is built from a list of measured and predicted phases of these elements, in the same method. Most of those were relaxed by a learned potential and then loosely by DFT, which in a few left the potential's cell as it was.", "Without spin–orbit coupling, which lowers free atoms of Tl, Pb, Bi and Po, the cohesive energy is too high.", "A label such as Cl1 counts that element's sites, in the structure's order.", "Our list of phases has no other structure of this formula, so none was compared.", "Without spin–orbit coupling, the gap in r²SCAN+rVV10 of a halide of Tl or Pb is typically about 10% too narrow."], "structure": {"cell": {"a": 7.056, "b": 4.492, "c": 9.376, "beta": 94.62}, "sites": [["Tl", "2e", 0.2139, 0.25, 0.3748], ["Hg", "2e", 0.512, 0.25, 0.7671], ["In", "2e", 0.7423, 0.25, 0.0949], ["Cl", "2e", 0.7921, 0.25, 0.4128], ["Cl", "2e", 1.0099, 0.25, 0.8492]], "relaxed_in": "r²SCAN+rVV10", "before_relaxation": {"source": "a calculated one from the Alexandria database", "space_group": "P2_1/m", "cell": {"a": 7.815, "b": 4.439, "c": 10.023, "beta": 92.93}, "sites": [["Tl", "2e", 0.1931, 0.25, 0.3814], ["Hg", "2e", 0.5201, 0.25, 0.7975], ["In", "2e", 0.7795, 0.25, 0.1127], ["Cl", "2e", 0.8026, 0.25, 0.4097], ["Cl", "2e", 0.9849, 0.25, 0.8437]]}}, "values": {"formation_energy_eV_per_atom": -0.815, "energy_above_hull_meV_per_atom": 98, "cohesive_energy_eV_per_atom": 2.49, "band_gap_eV": 1.25, "gap_is_direct": false, "least_direct_gap_eV": 1.56, "density_g_per_cm3": 6.62, "volume_Å3_per_atom": 29.62, "magnetic_order": "none", "formation_energy_with_spin_orbit_eV_per_atom": -0.769, "band_gap_with_spin_orbit_eV": 1.16, "least_direct_gap_with_spin_orbit_eV": 1.49, "dimensions_of_bonding": 3, "is_polar": false, "nearest_neighbours_Å": {"In–Cl": 2.87, "Tl–Cl": 3.0, "Hg–In": 3.21}, "neighbours": {"Tl": "5 Cl (2 at 3.00, 1 at 3.03 and 2 at 3.38 Å) and 2 Hg at 3.31 Å", "Hg": "3 In (2 at 3.21 and 1 at 3.36 Å) and 2 Tl at 3.31 Å", "In": "4 Cl (2 at 2.87, 1 at 2.97 and 1 at 3.09 Å) and 3 Hg (2 at 3.21 and 1 at 3.36 Å) [InCl₄, all to one side, with angles of 75, 78, 103 and 136°]", "Cl1": "1 In at 2.97 Å and 3 Tl (2 at 3.00 and 1 at 3.03 Å)", "Cl2": "3 In (2 at 2.87 and 1 at 3.09 Å) and 2 Tl at 3.38 Å"}, "lowest_mixture_of_other_formulas": [{"formula": "Tl3InCl6", "space_group": "P4_2/m", "share_of_atoms": 0.667, "formation_energy_eV_per_atom": -1.358, "structure_is_by_analogy": true}, {"formula": "HgIn", "space_group": "R-3m", "share_of_atoms": 0.257, "formation_energy_eV_per_atom": -0.027, "structure_is_from": "the Materials Project"}, {"formula": "Hg15In", "space_group": "P4/mmm", "share_of_atoms": 0.076, "formation_energy_eV_per_atom": -0.006, "structure_is_by_analogy": true}], "energy_above_that_mixture_meV_per_atom": 98}, "notes_on_the_results": {"notes": ["DFT reaches this structure both by itself and after a learned potential has taken the relaxation's first steps. No distortion of lower symmetry was looked for, except any that an order of spins or orbitals brings, so the crystal may be unstable against one.", "Through its 5 Cl, Tl shares a face with 1 In, edges with 4 Tl, and corners with 6 In. Through its 4 Cl, In shares a face with 1 Tl, edges with 2 In, and corners with 6 Tl and 2 In (In–Cl–In 103°). That count leaves out Hg.", "The crystal's strongest bonds, judged by their lengths, formed layers before its relaxation, and now form a three-dimensional network. A bond that joins them, Tl–Hg, has shortened from 3.68 to 3.31 Å.", "The formation energy is relative to hcp Tl, solid Hg, fcc In and Cl₂ molecules.", "No moments survive from a start with parallel spins.", "The band gap is indirect, from Γ to a point near k = (0.44, 0.42, 0.17). The least direct gap lies at a point near k = (0.43, 0, 0.08). Here k is in the reciprocal axes of the conventional cell."], "on_the_method": {"known_error": "On compounds with a large volume per atom in our tests, it missed measured formation enthalpies by 0.06 eV per atom and volumes by 1.7% on average. Its competing phases and elements may have used any of our builds. Put on one zero, their energies agreed within 0.13 meV per atom in nine of ten, but about one magnetic run in fifty ended in another state."}}, "run_times": {"relaxation_and_ground_state": ["The learned potential PET-MAD, first guess at the structure, which DFT may not use (10 atoms): 14 s on 4 vCPUs (AMD EPYC).", "Our DFT code, r²SCAN+rVV10 single point, 3 runs (10 atoms): from 13 s (24 k-points) to 21 s (32 k-points, spin-polarised) on 4 vCPUs (Intel Xeon), summing to 54 s.", "Our DFT code, r²SCAN+rVV10 relaxation, 4 runs (10 atoms): from 8 s (120 k-points, 2 steps) to 22 s (36 k-points, 11 steps) on 16 vCPUs (Intel Xeon), summing to 53 s.", "Our DFT code, r²SCAN+rVV10 relaxation, 2 runs (10 atoms, 24 k-points): 13 s (3 steps) and 16 s (2 steps) on 4 vCPUs (Intel Xeon).", "Our DFT code, r²SCAN+rVV10 single point with band energies, 2 runs (10 atoms, 36 k-points): 9 s (bands at 47 k-points) and 14 s (bands at 80 k-points) on 16 vCPUs (Intel Xeon).", "Our DFT code, r²SCAN+rVV10 single point with band energies (10 atoms, 36 k-points, bands at 37 k-points): 22 s on 4 vCPUs (Intel Xeon).", "Our DFT code, r²SCAN+rVV10+SOC single point with band energies (10 atoms, 24 k-points, bands at 14 k-points): 13 s on 16 vCPUs (Intel Xeon).", "Together these used 32 vCPU-minutes."]}}